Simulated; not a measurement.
{"formula": "CsSnF3", "space_group": "Pnma", "property": "effective masses", "method": {"name": "r²SCAN without spin–orbit coupling or phonons, as the bare bands' conductivity masses, averaged over each edge's carriers at 300 K", "program": "The DFT code and BoltzTraP2 26.3.1", "known_error": "In our tests against HSE06 with spin–orbit coupling, r²SCAN's mean masses were 8% off for the electrons of 12 semiconductors and 13% off for the holes of nine, which were mostly too light."}, "notes": ["A carrier's mass is the harmonic mean over directions.", "The distance to the next band is the least at one k-point, among the states within 0.1 eV of the edge.", "Coordinates of k are in the reciprocal axes of the conventional cell.", "The remaining notes are on the crystal's structure and ground state.", "The gap of a halide in r²SCAN is typically 25 to 35% too narrow, by our tests."], "structure": {"cell": {"a": 6.824, "b": 4.467, "c": 14.676}, "sites": [["Cs", "4c", 0.0408, 0.25, 0.1453], ["Sn", "4c", 0.451, 0.25, 0.8873], ["F", "4c", 0.0965, 0.25, 0.3663], ["F", "4c", 0.1879, 0.25, 0.9522], ["F", "4c", 0.2936, 0.25, 0.7688]], "relaxed_in": "r²SCAN", "starting_structure": "a measured one from the Crystallography Open Database"}, "values": {"electron_mass_mₑ": 1.5, "electron_masses_by_direction_mₑ": {"along b": 0.91, "along a": 1.4, "along c": 4.8}, "electron_density_of_states_mass_mₑ": 2.6, "effective_density_of_conduction_states_at_300_K_per_cm3": 1.1e+20, "conduction_bottom_at": "near k = (0, 0.45, 0)", "distance_to_the_next_conduction_band_eV": 0.0, "hole_mass_mₑ": 2.2, "hole_masses_by_direction_mₑ": {"along b": 1.2, "along c": 2.5, "along a": 6.5}, "hole_density_of_states_mass_mₑ": 4.0, "effective_density_of_valence_states_at_300_K_per_cm3": 2e+20, "valence_top_at": "near k = (0, 0.4, 0)", "distance_to_the_next_valence_band_eV": 0.0}, "ground_state": {"method": "r²SCAN", "program": "dft", "energy_above_hull_meV_per_atom": 10, "magnetic_order": "none"}, "notes_on_the_results": {"notes": ["The remaining notes are on the crystal's structure and ground state.", "The crystal's relaxation began in space group P2_1/c with 20 atoms in the primitive cell, and ended within 0.03 Å of the higher symmetry of space group Pnma."]}, "run_times": {"this_property": ["r²SCAN single point with band energies, 6 runs (20 atoms, 24 k-points): from 13 s (bands at 38 k-points) to 28 s (bands at 320 k-points) on 16 vCPUs (AMD EPYC), summing to 2.4 min.", "r²SCAN single point with band energies (20 atoms, 24 k-points, bands at 2 k-points): 16 s on 4 vCPUs (AMD EPYC).", "BoltzTraP2, band interpolation and Boltzmann transport (20 atoms, 8 bands, 741 irreducible k-points): 16 s on 4 vCPUs (AMD EPYC).", "Together these used 41 vCPU-minutes."]}}